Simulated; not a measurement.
{"formula": "Co21Sn2B6", "space_group": "Fm-3m", "property": "Mössbauer parameters", "of": {"nucleus": "119Sn"}, "method": {"name": "r²SCAN", "program": "dft", "known_error": "In our tests its isomer shifts missed 27 measured ones by 0.12 mm/s on average, and its splittings were typically a quarter off, and too large for tin(II)."}, "notes": ["The parameters are for atoms at rest. Velocities are for the γ ray of 23.87 keV.", "The hyperfine field rests on the calculated magnetic order, leaves out its orbital and dipolar parts, and isn't given as a value. At Sb in Pd₂MnSb it was 15% too large (Phys. Rev. C 13, OSTI 7362589).", "The isomer shift is against CaSnO₃ or SnO₂, from the density at the nucleus by a straight line that is fitted to the measured shifts of 27 sites. How well it ranks similar crystals hasn't been tested.", "The values leave out spin–orbit coupling.", "The remaining notes are on the crystal's structure and ground state.", "r²SCAN puts the magnetic metals Cr, Fe and Co too low in energy beside many of their compounds, so one that has been made can seem unstable, most of all where that element is among its competing phases. r²SCAN puts grey tin, the reference for Sn, about 0.1 eV per atom too far below white tin, the metal (against the real difference in Mehl et al., arXiv:2010.07168). So a metal's formation energy can be about 0.1 eV too high for each Sn atom, as our fit to measured intermetallics also finds, with a wide scatter. That changes its energy above the hull only where elemental Sn is a competing phase.", "r²SCAN can give a metal moments that are too large, or that the real one lacks, and can choose the wrong order."], "structure": {"cell": {"a": 10.514}, "sites": [["Co", "4a", 0, 0, 0], ["Co", "32f", 0.3856, 0.3856, 0.3856], ["Co", "48h", 0, 0.1704, 0.1704], ["Sn", "8c", 0.25, 0.25, 0.25], ["B", "24e", 0.2737, 0, 0]], "relaxed_in": "r²SCAN", "starting_structure": "a calculated one from the Materials Project"}, "values": {"sites": {"Sn": {"isomer_shift_mm_per_s": 1.22, "quadrupole_splitting_mm_per_s": 0, "contact_hyperfine_field_T": null}}}, "ground_state": {"method": "r²SCAN", "program": "dft", "energy_above_hull_meV_per_atom": 39, "magnetic_order": "ferromagnetic"}, "notes_on_the_results": {"notes": ["At Sn the calculation gives a contact hyperfine field of +12.5 T, counted as positive along the crystal's net spin moment.", "By Löwdin's projections, Sn's valence shell holds 1.37 s and 3.11 p electrons. These counts move charge from anions to cations, so they compare only between sites with like neighbours, and to about 0.03 electron. In a few test crystals an s electron was worth about +3.6 mm/s of shift, and a p electron −0.4."]}, "run_times": {"this_property": ["r²SCAN single point with electric field gradients, 2 runs (29 atoms, spin-polarised): 48 s (6×6×6 k-mesh) and 57 s (7×7×7 k-mesh) on 16 vCPUs (AMD EPYC).", "r²SCAN single point (29 atoms, 7×7×7 k-mesh, spin-polarised): 62 s on 16 vCPUs (AMD EPYC).", "Together these used 45 vCPU-minutes."]}}